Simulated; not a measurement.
{"film": "amorphous In–Ga–Zn oxide (In:Ga:Zn = 2:1:3)", "defect": "an oxygen vacancy", "method": "Plane-wave PAW DFT in VASP 6.6.1, with the potentials In_d, Ga_d_GW, Zn, O and H, at 450 eV, in a periodic amorphous cell of about 72 metal atoms, made self-consistent at the one k-point (¼, ¼, ¼). Each run begins with a rough one in PBEsol, which in a charged cell gives a BRMIX warning, as it starts from neutral atoms. Every run is a single point at a structure that r²SCAN relaxed in our DFT code, in a cell that a learned potential had quenched. A defect's structure is a minimum from a search about one site. It needn't be the lowest there, nor its charge the stable one. The cell has one defect for about 100 O, and a uniform background cancels any charge. Its O are matched to the perfect film's by the least movement, which also names any vacant site, and a distance from the defect is from the nearest of that site and its H. r²SCAN and LAK are meta-GGAs, and HSE06 is a screened hybrid. A shift is a core electron's binding energy, as XPS sees it, less its element's mean in the perfect cell. An initial-state shift has no hole, and is that of the depth of r²SCAN's 1s level, for the metals too. A shift with the hole comes from the cost in total energy of taking an electron from one atom's O 1s, In 3d, Ga 2p or Zn 2p shell and out of the cell, while the valence electrons relax, without spin, and the atoms and the other core electrons are held. That cost less the 1s level's depth is set against its mean over eight O, or two atoms of that metal, drawn at random from the perfect cell, and the difference is added to the initial-state shift. A defect's cell is aligned with the perfect one on the levels of the half of the atoms that lie furthest from the defect. The atoms described are any hydroxyl's O, the nearest metal to any H on metal and, where electrons are trapped, the nearby metal or pair of metals whose spheres gain most s electrons in r²SCAN. Beside an H, those must also match the metals that hold the electrons in our DFT code. If that leaves no O or no metal, the most changed one is added, which is that within 4 Å whose 1s level the defect moves most, up or down. In, Ga and Zn count as bonded to O within 2.65, 2.35 and 2.5 Å, and to H within 2.45, 2.2 and 2.25, and H to O within 1.3.", "film's_making": "The film is modelled by 7 cubic, periodic and stoichiometric cells of 162 atoms, with no surface and no hydrogen of their own. A learned potential cooled each from a melt, at 10 K/ps from 1,900 to 700 K, at no pressure. 3 more of this film's cells were dropped for beginning to crystallise. r²SCAN relaxed the cells to zero pressure, though a cube keeps a shear stress of about 1 GPa, and aged them: it put a vacancy (neutral, and +2) or a proton at each O, or a hydride beside each metal atom, relaxed, undid that and relaxed again, and kept any form that was over 0.04 eV lower with no O–O or metal–metal bond. A wider search can still find lower ones. A sputtered or ALD film isn't made so, and its structure may differ.", "known_errors": "An initial-state shift can have the wrong sign beside a defect: in our first 450 or so defects, r²SCAN's hole added 0.4 to 1.0 eV at a hydroxyl, and took 0.3 to 1.0 eV from a metal with trapped electrons, 0.2 ± 0.1 from a hydride's metal and 0.1 ± 0.2 from an O beside a vacancy. Beside a charged defect that was alone, with no free carriers, the shifts would be roughly 0.2 eV higher for each positive charge and lower for each negative one, which can be 100% of them, and that isn't added. The few drawn atoms leave the zero of the shifts with a hole unsure by about 0.04 eV, or 8% of a shift of 0.5 eV. In five defects' cells, a cutoff of 600 eV or four k-points moved r²SCAN's shifts by at most 0.01 eV, or 2% of their mean size. Between gases, such shifts were within about 5% of those of PySCF with all electrons, though each metal had only two or three gases. No larger cell was tried, and no second code has repeated a film.", "lab_check": "Against hydroxyls' measured O 1s shifts in eight crystalline hydroxides and oxyhydroxides, r²SCAN's were 14% (0.16 eV) off on average, mostly too small, which passes our bar of 25%. LAK's and HSE06's were 12% off. In amorphous InGaZnO₄, ZnGa₂O₄ and ZnAl₂O₄, seven separations of O 1s from a metal's line, less the same in that metal's own oxide, were 92% (0.23 eV) off in r²SCAN, which misses that bar, though the sources themselves scatter by 0.1 to 0.3 eV. The shifts of metal–metal bonds in GaSe and InSe had the right sign and were 33% too small, but are too few for a test. No shift at a vacancy or a hydride was checked.", "series": "XPS shifts: oxygen vacancies in amorphous In–Ga–Zn oxide (In:Ga:Zn = 2:1:3)", "cell": {"name": "cell 5, site 88", "atoms_with_no_defect": "In24 Ga12 Zn36 O90", "side_Å": 12.71, "film's_density_g/cm³": 6.06}, "charge": "0", "metals_about_the_vacant_site_in_the_perfect_film": "InZn2", "atoms_within_4_Å_of_the_defect_or_described_below,_by_their_numbers_in_this_cell,_xyz_in_Å": "the vacant site: 0.00 0.00 0.00; Zn 62: 0.72 0.19 -0.91; In 19: 0.63 0.12 1.64; Zn 63: -2.47 0.02 -0.32; O 77: 2.05 -1.19 -1.49; O 150: 0.50 1.18 -2.52; O 117: -2.44 -1.73 0.54; O 139: -0.68 -0.87 2.89; O 138: -2.34 1.96 -0.66; O 126: 2.61 1.20 1.33; Zn 59: 0.77 -2.64 -1.81; Zn 46: 2.79 -1.81 0.12; O 89: 0.52 -3.30 0.08; O 98: -2.46 -0.15 -2.27; Zn 37: -1.43 1.79 -2.52; O 114: 2.57 -1.35 2.06; Ga 30: -1.34 -3.33 0.49; O 159: 0.40 1.57 3.29; Zn 64: -1.91 -1.96 -2.53; Ga 25: -1.66 3.44 0.24; Zn 68: -2.51 -1.35 2.56; O 160: -0.13 -1.89 -3.37; O 91: 0.12 3.93 0.23; Zn 36: 0.65 -0.17 -3.94", "atoms": [{"line": "O 1s of atom 150", "is": "the most changed O within 4 Å", "neighbours_(and_how_many_O_each_metal_has)": "Zn at 1.90 Å (2 O), Zn at 1.96 Å (4 O), Zn at 2.03 Å (5 O), Zn at 2.08 Å (4 O)", "from_the_defect_Å": 2.83, "in_the_perfect_film": "Zn at 1.93 Å (4 O), Zn at 1.96 Å (5 O), Zn at 1.99 Å (4 O), Zn at 2.06 Å (4 O)", "moved_from_there_Å": 0.29, "initial-state_shift_in_r²SCAN_eV": 0.38, "of_which_the_change_from_the_perfect_film_eV": 0.51, "shift_with_the_hole_eV": {"r²SCAN": 0.18, "LAK": 0.15, "HSE06": 0.17}}, {"line": "In 3d of atom 19", "is": "a metal with a share of the trapped electrons", "neighbours": "O at 2.07, 2.21, 2.27 and 2.46 Å; nearest metal Zn at 2.55 Å", "from_the_defect_Å": 1.76, "in_the_perfect_film": "O at 2.04, 2.04, 2.15, 2.20 and 2.26 Å; nearest metal In at 3.16 Å", "moved_from_there_Å": 0.3, "s_electrons_gained_in_r²SCAN": 0.12, "initial-state_shift_in_r²SCAN_eV": 0.27, "of_which_the_change_from_the_perfect_film_eV": 0.51, "shift_with_the_hole_eV": {"r²SCAN": -0.22, "LAK": -0.24, "HSE06": -0.25}}, {"line": "Zn 2p of atom 62", "is": "a metal with a share of the trapped electrons", "neighbours": "O at 1.90 and 2.01 Å; nearest metal In at 2.55 Å", "from_the_defect_Å": 1.17, "in_the_perfect_film": "O at 1.88, 1.99, 2.00 and 2.03 Å; nearest metal Zn at 2.76 Å", "moved_from_there_Å": 0.71, "s_electrons_gained_in_r²SCAN": 0.11, "initial-state_shift_in_r²SCAN_eV": 1.33, "of_which_the_change_from_the_perfect_film_eV": 1.44, "shift_with_the_hole_eV": {"r²SCAN": 0.61, "LAK": 0.58, "HSE06": 0.6}}], "other_atoms_within_4_Å": {"columns": "the atom (and its neighbours), its distance from the defect in Å, its initial-state shift in r²SCAN, and the change in that from the perfect film, in eV", "rows": ["Zn 63 (4 O) 2.49 0.71 0.60", "O 77 (Zn4) 2.80 0.33 0.38", "O 117 (GaZn3) 3.04 0.70 0.19", "O 139 (In2Zn) 3.10 -0.75 0.01", "O 138 (GaZn3) 3.13 0.61 0.16", "O 126 (In3Zn) 3.17 -0.27 -0.12", "Zn 59 (4 O, was 5 O) 3.30 -0.09 0.14", "Zn 46 (4 O) 3.33 0.39 0.08", "O 89 (InGaZn) 3.34 0.09 0.04", "O 98 (InZn3) 3.35 -0.12 0.01", "Zn 37 (5 O) 3.40 -0.07 0.19", "O 114 (In2GaZn) 3.56 0.28 -0.20", "Ga 30 (5 O) 3.62 0.24 0.07", "O 159 (In4) 3.67 -0.09 0.15", "Zn 64 (4 O) 3.73 -0.28 -0.17", "Ga 25 (4 O) 3.82 0.05 0.04", "Zn 68 (4 O) 3.83 -0.28 0.13", "O 160 (InZn3) 3.86 -0.49 -0.04", "O 91 (InGaZn) 3.94 -0.03 0.01", "Zn 36 (4 O) 4.00 -0.37 0.06"]}, "initial-state_shifts_in_r²SCAN_of_the_cell's_89_O": {"mean_change_from_the_perfect_film_of_the_12_within_4_Å_eV": 0.09, "greatest_eV": {"here": 0.72, "at_the_same_sites_in_the_perfect_film": 0.69}, "number_over_+0.8_eV": {"here": 0, "at_the_same_sites_in_the_perfect_film": 0}}, "mean_seconds_for_one_hole_on_16_vCPUs,_with_the_last_two_starting_from_r²SCAN's_orbitals": {"the start in PBEsol": 222, "r²SCAN": 367, "LAK": 475, "HSE06": 2395}, "run_times": ["r²SCAN ground state, with core levels and field gradients, in VASP, 2 runs (161 to 162 atoms): 575 to 600 s each on 16 vCPUs (AMD EPYC).", "single points with a core hole in r²SCAN, then LAK, then HSE06, in VASP, 3 runs (161 atoms): 2,970 to 3,736 s each on 16 vCPUs (AMD EPYC).", "LAK ground state, with core levels and field gradients, in VASP (161 atoms): 787 s on 16 vCPUs (AMD EPYC).", "HSE06 ground state, with core levels and field gradients, in VASP (161 atoms): 2,304 s on 16 vCPUs (Intel Xeon)."]}